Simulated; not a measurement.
{"formula": "BaGe2As2", "space_group": "P4_2mc", "property": "point defect", "of": {"defect": "interstitial H"}, "method": {"name": "HSE06 supercell at one k-point, with the atoms held where r²SCAN+rVV10 left them after a search in PBEsol, and corrected for its size", "program": "VASP 6.6.1, with our DFT code for the band gap and the permittivities, and pydefect 0.10.1 for the correction", "known_error": "Hydrogen's levels were 0.09 eV from measured ones on average in eight semiconductors."}, "notes": ["Charges from +3 to −1 were calculated, in a supercell of 60 atoms whose images lie 11.1 Å apart. There, at one mean-value k-point, away from Γ, VASP relaxed 16 defect structures with PBEsol, and then, with r²SCAN+rVV10, the best at each charge that the defect held. A relaxation stops, often at its first step in the second functional, once it is predicted to gain under 4 meV more in the first or 8 meV in the second, and that gain is counted. One that runs out of steps may have up to 50 meV left. The size correction (after Kumagai and Oba) uses a static permittivity of 17 to 21 by axis.", "Only its likeliest places were calculated, so a lower one may have been missed. Only the nearest neighbours are listed, so longer bonds may be left out."], "caution": "The crystal's structure or ground state is in some doubt; see the notes after the results.", "values": {"host_band_gap_eV": 0.7, "stable_charges": [1, -1], "transition_levels": [{"charges": "+1/-1", "above_valence_band_eV": 0.53, "below_conduction_band_eV": 0.17}]}, "structure": {"cell": {"a": 7.815, "c": 8.663}, "sites": [["Ba", "2a", 0, 0, 0], ["Ba", "2c", 0, 0.5, 0.023], ["Ge", "4e", 0.1633, 0.5, 0.6076], ["Ge", "4e", 0.3346, 0.5, 0.3673], ["As", "8f", 0.2307, 0.2457, 0.7555]], "relaxed_in": "r²SCAN+rVV10", "starting_structure": "a measured one from the Crystallography Open Database"}, "ground_state": {"method": "r²SCAN+rVV10", "program": "our DFT code", "energy_above_hull_meV_per_atom": 0, "magnetic_order": "none"}, "notes_on_the_results": {"notes": ["VASP then ran HSE06 on two of the defect's structures and on the perfect cell, with the atoms held. Those are the states that were stable in r²SCAN or might become so, and the hybrid hasn't tested any other charge. The valence-band top is the perfect cell's highest level, moved by r²SCAN's step from its k-point to the true top, and the gap of 0.7 eV is HSE06's by our DFT code.", "As the Fermi level rises through the gap, the defect's charge goes from +1 to −1. (+1/−1) lies 0.53 eV above the valence-band top and 0.17 eV below the conduction-band bottom. It takes more than one electron at once (negative U), and there the charge 0 lies 0.16 eV higher by a hydrogen-like estimate.", "Counting from the valence-band top, the study from r²SCAN+rVV10's energies, in the same gap, has (+1/−1) at 0.42 eV.", "At a charge of +1, it has 1 As at 1.55 Å. At a charge of −1, it has 1 Ge at 1.61 Å, and one Ge atom has moved 0.8 Å towards it.", "The remaining notes are on the crystal's structure and ground state.", "In r²SCAN+rVV10, a gap as narrow as this crystal's is often half the real one, or less."]}, "run_times": {"this_property": ["Our DFT code, r²SCAN single point, 2 runs (20 atoms): 18 s (3×3×3 k-mesh) and 43 s (5×5×5 k-mesh) on 4 vCPUs (AMD EPYC).", "Our DFT code, r²SCAN single point with band energies, 2 runs (20 atoms, 48 k-points): 18 s (bands at 16 k-points) and 30 s (bands at 46 k-points) on 16 vCPUs (AMD EPYC).", "Our DFT code, r²SCAN single point with band energies (20 atoms, 32 k-points, bands at 4 k-points): 26 s on 4 vCPUs (AMD EPYC).", "Our DFT code, HSE06 single point with band energies (20 atoms, 32 k-points, bands at 1 k-point): 2.2 min on 32 vCPUs (AMD EPYC).", "Our DFT code, r²SCAN DFPT Γ-point phonons, permittivity and Born charges with their ground state (20 atoms, 5×5×5 k-mesh, further k-points of its own for the field's response): 7.5 min on 16 vCPUs (AMD EPYC).", "pydefect, finite-size charge corrections, 18 runs: 2 to 3 s each on 4 vCPUs, summing to 37 s.", "Its runs, timed or not, include those on the perfect crystal, and the semilocal search for the defect's structures."]}}